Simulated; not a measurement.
{"material": "α-In₂Se₃ (fourfold side up) on α-In₂Se₃ (fourfold side down), antiparallel", "series": ["α-In₂Se₃ (fourfold side up) on α-In₂Se₃ (fourfold side down), antiparallel: the biaxial strain changes", "α-In₂Se₃ (fourfold side up) on α-In₂Se₃ (fourfold side down), antiparallel: the vertical pressure changes", "One layer on α-In₂Se₃ (fourfold side down), antiparallel, on a common lattice: the upper layer changes", "α-In₂Se₃ (fourfold side up) on one layer, antiparallel, on a common lattice: the lower layer changes", "Bilayers of one compound, of α-In₂Se₃'s type, in which one layer is the mirror image of the other: the compound changes"], "method": "Plane-wave PAW DFT in VASP, with static nuclei and a dipole correction, for a free-standing stack. It's relaxed in r²SCAN+rVV10 at 380 eV and 9×9 k-points, and again in each of rev-vdW-DF2, optB86b-vdW and LDA, on that method's own lattice. The lattice is the lone layer's. HSE06-D3(BJ) gives single points on the r²SCAN+rVV10 structures, at 350 eV and 6×6 k-points. Levels are generalised Kohn–Sham ones, on the mesh and the lines of symmetry, or for HSE06 on its mesh and at the main method's edges and valleys. Spin–orbit coupling is left out unless it's named, and starts with spin were tried in r²SCAN+rVV10. Each layer's type of structure is assumed, and it may never have been made in that form. The whole upper layer is shifted along the cell's long diagonal, and at each shift only its mean place in the plane is held. Each stacking keeps its symmetry, which in the hollows is threefold. Barriers and stresses are read from a Fourier series through those energies and slopes. Real bilayers switch by moving their walls, so the barrier gives no coercive field. The FFT grids are set by hand, so that compared runs share them, and VASP warns wherever one is under its accurate size.", "definitions": "In the eclipsed stacking the facing anions lie over each other, and the hollow ones are a third and two thirds of the cell's long diagonal from it. A stacking's letters are its planes' sites from the bottom, with capitals for the anions and a space between layers. Two layers are parallel if the sites run the same way from the first plane of each to its second. The binding energy is against the layers alone on the same lattice, per area of one interface, and a spacing is between the facing planes of atoms. The potential's step is the electrostatic potential in the vacuum above less that below, and so is positive where the dipole points up. An electron's vacuum level is that much higher below than above. The polarisation is the dipole per area, which is ε₀ times the step. The moved electrons are those that cross the middle of a gap as the layers are put together.", "known_errors": ["Against measurements, r²SCAN+rVV10's mean absolute error, as a share of their mean, is 16% for the steps of BN's and four dichalcogenides' parallel stacks of 2 to 6 layers (chiefly Wang et al., arXiv:2108.07659, and Cao et al., arXiv:2407.20303; 14 values, mostly too low; 18% in changes between like cases, with 13 of 16 the right way; mark met); 2.8% for a BN bilayer's steps up to 1.7 GPa (arXiv:2609.30491; 5 values, mostly too high; 13% in changes between like cases, with 10 of 10 the right way; mark met); 6% for the splittings at K between the layers of WSe₂ (2 values; 36% in changes between like cases, with 1 of 1 the right way; mark met); 7% for bilayers' shear modes (10 values, mostly too low; 29% in changes between like cases, with 4 of 4 the right way; mark met); 6% for their breathing modes (7 values, mostly too low; 48% in changes between like cases, with 5 of 5 the right way; mark met); 51% for a shear wall's width in WS₂ (Weston et al., arXiv:1911.12664, who don't define it; 1 value, too high; mark missed); 0.3% for hexagonal layers' lattice constants, against their bulk crystals' (11 values, mostly too high; 2.2% in changes between like cases, with 53 of 53 the right way; mark met); 1.6% for the distances between layers' middles, against their bulk crystals' (13 values, mostly too high; 3.4% in changes between like cases, with 67 of 67 the right way; mark met). The marks are our own, and were set beforehand.", "Barriers and binding energies weren't checked against measurements. In an early sample of these bilayers, the bridge's energy differs from the RPA's by 6% (40 cases, and 30% at worst) in r²SCAN+rVV10, and by 77% (40 cases, mostly above, and 124% at worst) in HSE06-D3(BJ). Neither the RPA nor HSE06-D3(BJ) has its own spacings, on which that energy depends steeply.", "The LDA has no long-range dispersion. Its binding energies in an early sample of bilayers differ from r²SCAN+rVV10's by 34% (144 cases, mostly below, and 50% at worst).", "In an early sample, Quantum ESPRESSO differs from VASP by 7% (47 cases, mostly below, and at worst −9.9 against +1.9 mV) in the step, and 11% (56 cases, mostly below, and 18% at worst) in the bridge's energy. Each such percentage is the sum of the differences' sizes over the sum of the values'. A later case can differ by more than the sample's worst.", "A Janus layer's own step differs between the codes through Quantum ESPRESSO's potentials, which were made for PBE. In one MoSSe layer its step is 11% under VASP's with PseudoDojo's and 5% over with SG15's, while harder potentials move VASP's by under 2%.", "Band edges and gaps weren't checked against measurements. These methods' gaps, HSE06's included, are usually under a free layer's quasiparticle gap.", "Sliding needn't be the easiest way out of a hollow, since a layer of this type can also change into its β form. "], "doubts": ["Some of these results are doubtful; see the notes after them."], "layers_from_the_bottom": [{"layer": "α-In₂Se₃ (fourfold side down)", "structure": "of α-In₂Se₃'s type", "r²SCAN+rVV10": {"own_lattice_constant_A": 4.028, "strain_percent": 0.0, "size_of_its_own_step_V": 1.364}}, {"layer": "α-In₂Se₃ (fourfold side up)", "structure": "of α-In₂Se₃'s type", "r²SCAN+rVV10": {"own_lattice_constant_A": 4.028, "strain_percent": 0.0, "size_of_its_own_step_V": 1.364}}], "symmetry": "The two hollow stackings are each other's mirror images, with the same energy and opposite dipoles. So only the first is listed, and the bridge and the eclipsed stacking have no vertical dipole.", "lattice_constant_A": {"r²SCAN+rVV10": 4.028, "rev-vdW-DF2": 4.057, "optB86b-vdW": 4.047, "LDA": 3.982}, "binding_energy_in_the_lower_hollow_meV_per_A2": {"r²SCAN+rVV10": 16.15, "LDA": 11.53}, "stackings": {"first hollow": {"sites": "AbBcA BaCcB", "spacing_A": {"r²SCAN+rVV10": 3.073, "rev-vdW-DF2": 2.927, "optB86b-vdW": 2.931, "LDA": 2.793}, "potential's_step_mV": {"r²SCAN+rVV10": 17.6, "rev-vdW-DF2": 32.1, "optB86b-vdW": 30.5, "LDA": 40.7, "HSE06-D3(BJ)": 13.2}, "upward_force_left_on_the_upper_layer_eV_per_A_per_cell": {"HSE06-D3(BJ)": -0.111}, "electrons_moved_up_1e12_per_cm2": {"r²SCAN+rVV10": [-0.66]}, "rise_of_the_mean_potential_at_the_atoms_between_the_layers_mV": {"r²SCAN+rVV10": 17.2, "rev-vdW-DF2": 32.4, "rev-vdW-DF2 with spin–orbit coupling": 33.0, "optB86b-vdW": 30.8, "LDA": 41.4, "HSE06": 12.3}, "shear_mode_of_rigid_layers_per_cm": {"r²SCAN+rVV10": 12.3, "optB86b-vdW": 12.9, "LDA": 13.8}, "breathing_mode_of_rigid_layers_per_cm": {"r²SCAN+rVV10": 21.3, "rev-vdW-DF2": 21.8, "optB86b-vdW": 21.8, "LDA": 23.4}, "gap_eV": {"r²SCAN+rVV10": 1.02, "rev-vdW-DF2": 0.488, "rev-vdW-DF2 with spin–orbit coupling": 0.46, "optB86b-vdW": 0.529, "LDA": 0.491, "HSE06": 1.369}, "valence_and_conduction_edges_against_the_vacuum_above_eV": {"r²SCAN+rVV10": [-5.288, -4.268], "rev-vdW-DF2": [-5.242, -4.754], "rev-vdW-DF2 with spin–orbit coupling": [-5.205, -4.745], "optB86b-vdW": [-5.195, -4.666], "LDA": [-5.114, -4.623], "HSE06": [-5.498, -4.128]}, "their_places": {"r²SCAN+rVV10": ["0.30 of the way from Γ to M, with 56% and 44% on the layers from the bottom", "Γ, with 49% and 51% on the layers from the bottom"], "rev-vdW-DF2 with spin–orbit coupling": ["Γ, with 58% and 42% on the layers from the bottom", "Γ, with 48% and 52% on the layers from the bottom"], "HSE06": ["0.30 of the way from Γ to M, with 54% and 46% on the layers from the bottom", "Γ, with 49% and 51% on the layers from the bottom"]}}, "bridge": {"sites": "midway between the hollows", "energy_over_the_first_hollow_meV_per_cell": {"r²SCAN+rVV10": 21.91, "LDA": 25.07, "HSE06-D3(BJ)": 32.81}, "spacing_A": {"r²SCAN+rVV10": 3.21, "LDA": 2.949}, "upward_force_left_on_the_upper_layer_eV_per_A_per_cell": {"HSE06-D3(BJ)": -0.104}}, "eclipsed": {"sites": "AbBcA AcBbA", "energy_over_the_first_hollow_meV_per_cell": {"r²SCAN+rVV10": 99.9, "LDA": 101.87, "HSE06-D3(BJ)": 160.88}, "spacing_A": {"r²SCAN+rVV10": 3.888, "rev-vdW-DF2": 3.782, "optB86b-vdW": 3.777, "LDA": 3.727}, "upward_force_left_on_the_upper_layer_eV_per_A_per_cell": {"HSE06-D3(BJ)": -0.086}}}, "sliding_between_the_hollows": {"change_in_the_step_from_the_first_to_the_second_mV": {"r²SCAN+rVV10": -35.1, "rev-vdW-DF2": -64.3, "optB86b-vdW": -61.1, "LDA": -81.3, "HSE06-D3(BJ)": -26.5}, "half_the_change_in_polarisation_pC_per_m": {"r²SCAN+rVV10": 0.155, "rev-vdW-DF2": 0.285, "optB86b-vdW": 0.27, "LDA": 0.36, "HSE06-D3(BJ)": 0.117}, "methods_agree_on_that_change's_sign": "yes", "barrier_from_the_lower_hollow_meV_per_cell": {"r²SCAN+rVV10": 21.91, "LDA": 25.07}, "barrier_from_the_lower_hollow_meV_per_A2": {"r²SCAN+rVV10": 1.56, "LDA": 1.826}, "largest_shear_stress_out_of_the_lower_hollow_MPa": {"r²SCAN+rVV10": 336.0, "LDA": 404.0}}, "lone_wall_between_opposite_domains": {"model": "These are worked out from each method's sliding curve and the layer's stiffness, by the continuum Frenkel–Kontorova model of two flat sheets that share the strain, and not from a cell with a wall in it. A shear wall runs along the slip, and a tensile one across it. The width is the slip over its steepest gradient.", "layer's_C11_and_C12_N_per_m": {"r²SCAN+rVV10": [75.8, 30.2], "rev-vdW-DF2": [66.2, 25.6], "optB86b-vdW": [67.0, 26.5], "LDA": [71.7, 30.3]}, "shear_wall's_energy_eV_per_nm": {"r²SCAN+rVV10": 0.706, "optB86b-vdW": 0.685, "LDA": 0.722}, "shear_wall's_width_nm": {"r²SCAN+rVV10": 3.51, "optB86b-vdW": 3.19, "LDA": 3.06}, "tensile_wall's_energy_eV_per_nm": {"r²SCAN+rVV10": 1.287, "optB86b-vdW": 1.246, "LDA": 1.343}, "tensile_wall's_width_nm": {"r²SCAN+rVV10": 6.41, "optB86b-vdW": 5.81, "LDA": 5.69}}, "r²SCAN+rVV10_along_the_long_diagonal": {"shift_from_the_eclipsed_stacking_A": [0.0, 1.163, 2.325, 2.907, 3.488], "energy_meV_per_cell": [99.9, 57.66, 0.0, 11.27, 21.91], "spacing_A": [3.888, 3.4, 3.073, 3.135, 3.21], "potential's_step_mV": [0.0, 11.0, 17.6, 17.5, 0.0]}, "second_code": {"method": "rev-vdW-DF2 in Quantum ESPRESSO, with PseudoDojo's norm-conserving potentials at 90 Ry, on VASP's structures", "bridge's_energy_over_the_first_hollow_meV_per_cell": {"Quantum ESPRESSO": 20.96}, "first_hollow's_step_mV": {"VASP": 32.1, "Quantum ESPRESSO": 31.2}}, "r²SCAN+rVV10_structure_in_the_first_hollow": {"cell_A": [[3.4881, -2.0138, 0.0], [3.4881, 2.0138, 0.0], [0.0, 0.0, 31.0]], "fractional_positions": {"Se": "0.0000 0.0000 0.2326; 0.3333 0.3333 0.3537; 0.0000 0.0000 0.4504; 0.3333 0.3333 0.5496; 0.6667 0.6667 0.6463; 0.3333 0.3333 0.7674", "In": "0.3333 0.3333 0.2727; 0.6667 0.6667 0.4081; 0.0000 0.0000 0.5920; 0.6667 0.6667 0.7273"}}, "notes_on_the_results": {"doubts": ["A layer's own planes slip into another stacking at these shifts from the eclipsed one, with these energies a cell over the first hollow: in optB86b-vdW at 1.2 Å (−18 meV). Holding its mean place shears it, which can set that off. Those points are left out below, and where one lies between the hollows no barrier, stress or wall is given. In the hollows the layers may keep their form only by symmetry."]}, "run_times": ["rev-vdW-DF2 single point in Quantum ESPRESSO, 2 runs (10 atoms): 520 to 617 s each on 16 vCPUs (AMD EPYC)."]}